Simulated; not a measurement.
{"material": "amorphous Ga₀.₉Lu₀.₁O₁.₀₉N₀.₂₇ on GaN", "family": "amorphous insulators on GaN and silicon carbide", "design": {"channel": "GaN", "host": "Ga", "guest": "Lu", "share": 0.1, "nitrogen": 0.2}, "what": "one periodic stack of amorphous Ga₀.₉Lu₀.₁O₁.₀₉N₀.₂₇ and GaN(0001), with two interfaces", "formula": "Ga171Lu6H18N137O69", "method": "Quenched from the melt with the learned potential PET-MAD, and partly relaxed in r²SCAN with the channel's inner planes held. The barriers use this stack's line-up, HSE06 edges for the channel, and dielectric-dependent PBE0 edges for the vibrating glass. The channel is two mirrored halves, whose backs are capped with hydrogen and face each other across a gap.", "check_against_measurements": {"summary": "Barriers for holes were compared with 18 photoemission values from three groups, mostly of simple oxides on GaN. A change of insulator within one group's values was 0.63 eV off, against 1.03 eV for predicting no change, but among the metal oxides alone it was hardly better than predicting no change. Barriers for electrons failed the same check (1.6 eV off, no better than no change), and oxynitrides, the interface's own dipole and the other properties are unchecked.", "properties": {"barrier for holes": {"bar": "missed, with an error in a change of 0.63 eV, where 0.5 was allowed and predicting no change gives 1.03", "least_change_taken_as_resolved": "0.65 eV"}}, "failed": {"barrier for electrons": "an error in a change of 1.63 eV, against a bar of 0.50 and 1.60 for predicting no change"}}, "known_limit": "Against 12 measured cases on GaN and SiC, ten of this method's conduction edges were within about 0.8 eV, as often high as low. MgO's was about 3 eV too low, and that of an oxide of Al and Ti 1.5 eV too high. So a change in the barrier for electrons between insulators was no better than predicting none.", "caveats": ["By our own rule, a cell is partly crystallised if its cations' strongest Bragg peak is over half a perfect crystal's. Glassy ones have 0.15 to 0.4 of it, and some lie between.", "The hybrid's gaps of these glasses can miss those of real films by about 2 eV either way. Silica's is 9.9 eV against a measured 8.9 (Afanas'ev and Stesmans, 2000), and MgO's barriers on GaN are 2.3 eV for holes and 0.1 for electrons, against a measured 1.2 and 2.8 (Supardan and colleagues, 2019)."], "against_photoemission": "This very pair wasn't compared. In the check's Ga₂O₃ on GaN, the insulator's conduction edge over the channel's valence edge is 0.38 eV below one group's measured value, and the barrier for holes is within 0.1 eV of one group's measured value. Nitrogen moves the valence edge, and this design may miss by another amount.", "quench_ps": 13.8, "partly_crystallised": false, "strongest_bragg_peak_of_the_cations": 0.246, "barriers_ev": {"electrons": 0.528, "holes": 0.315}, "r2scan_gap_at_one_k_point_ev": 1.703, "largest_force_left_ev_angstrom": 0.043, "structure_from_learned_potential": {"lattice_angstrom": [[9.567, 5.524, 0.0], [-9.567, 5.524, 0.0], [0.0, 0.0, 48.005]], "sites_fractional": [["Ga", 0.0024, 0.5066, 0.5837], ["Ga", 0.1721, 0.837, 0.5832], ["Ga", 0.0054, 0.007, 0.5811], ["Ga", 0.1711, 0.3432, 0.5836], ["Ga", 0.3396, 0.6709, 0.5871], ["Ga", 0.3373, 0.1717, 0.5828], ["Ga", 0.5016, 0.5045, 0.5836], ["Ga", 0.6692, 0.8375, 0.5838], ["Ga", 0.506, 0.0034, 0.5843], ["Ga", 0.671, 0.3384, 0.5818], ["Ga", 0.8396, 0.6771, 0.5871], ["Ga", 0.8418, 0.1746, 0.5833], ["N", 0.1732, 0.6707, 0.5714], ["N", 0.3403, 0.0057, 0.5712], ["N", 0.1729, 0.1758, 0.5706], ["N", 0.3384, 0.5064, 0.5704], ["N", 0.5033, 0.8377, 0.571], ["N", 0.503, 0.3377, 0.5705], ["N", 0.6714, 0.6704, 0.572], ["N", 0.8364, 0.0054, 0.5706], ["N", 0.6715, 0.1705, 0.5708], ["N", 0.8352, 0.5092, 0.5715], ["N", 0.004, 0.8372, 0.5704], ["N", 0.0039, 0.3404, 0.57], ["Ga", 0.1684, 0.667, 0.5307], ["Ga", 0.3344, 0.0004, 0.5302], ["Ga", 0.1678, 0.1685, 0.5298], ["Ga", 0.334, 0.5015, 0.5303], ["Ga", 0.4996, 0.833, 0.5306], ["Ga", 0.5001, 0.3341, 0.5299], ["Ga", 0.6679, 0.667, 0.5308], ["Ga", 0.833, 0.0005, 0.5299], ["Ga", 0.667, 0.1664, 0.5301], ["Ga", 0.8342, 0.5023, 0.5305], ["Ga", 0.9999, 0.8325, 0.5301], ["Ga", 0.0006, 0.3343, 0.5299], ["N", 0.0, 0.5, 0.517], ["N", 0.1667, 0.8333, 0.517], ["N", 0.0, 0.0, 0.517], ["N", 0.1667, 0.3333, 0.517], ["N", 0.3333, 0.6667, 0.517], ["N", 0.3333, 0.1667, 0.517], ["N", 0.5, 0.5, 0.517], ["N", 0.6667, 0.8333, 0.517], ["N", 0.5, 0.0, 0.517], ["N", 0.6667, 0.3333, 0.517], ["N", 0.8333, 0.6667, 0.517], ["N", 0.8333, 0.1667, 0.517], ["Ga", 0.0, 0.5, 0.4763], ["Ga", 0.1667, 0.8333, 0.4763], ["Ga", 0.0, 0.0, 0.4763], ["Ga", 0.1667, 0.3333, 0.4763], ["Ga", 0.3333, 0.6667, 0.4763], ["Ga", 0.3333, 0.1667, 0.4763], ["Ga", 0.5, 0.5, 0.4763], ["Ga", 0.6667, 0.8333, 0.4763], ["Ga", 0.5, 0.0, 0.4763], ["Ga", 0.6667, 0.3333, 0.4763], ["Ga", 0.8333, 0.6667, 0.4763], ["Ga", 0.8333, 0.1667, 0.4763], ["N", 0.1667, 0.6667, 0.4629], ["N", 0.3333, 1.0, 0.4629], ["N", 0.1667, 0.1667, 0.4629], ["N", 0.3333, 0.5, 0.4629], ["N", 0.5, 0.8333, 0.4629], ["N", 0.5, 0.3333, 0.4629], ["N", 0.6667, 0.6667, 0.4629], ["N", 0.8333, 1.0, 0.4629], ["N", 0.6667, 0.1667, 0.4629], ["N", 0.8333, 0.5, 0.4629], ["N", 0.0, 0.8333, 0.4629], ["N", 1.0, 0.3333, 0.4629], ["Ga", 0.1667, 0.6667, 0.4222], ["Ga", 0.3333, 1.0, 0.4222], ["Ga", 0.1667, 0.1667, 0.4222], ["Ga", 0.3333, 0.5, 0.4222], ["Ga", 0.5, 0.8333, 0.4222], ["Ga", 0.5, 0.3333, 0.4222], ["Ga", 0.6667, 0.6667, 0.4222], ["Ga", 0.8333, 1.0, 0.4222], ["Ga", 0.6667, 0.1667, 0.4222], ["Ga", 0.8333, 0.5, 0.4222], ["Ga", 0.0, 0.8333, 0.4222], ["Ga", 1.0, 0.3333, 0.4222], ["N", 0.0, 0.5, 0.4088], ["N", 0.1667, 0.8333, 0.4088], ["N", 0.0, 0.0, 0.4088], ["N", 0.1667, 0.3333, 0.4088], ["N", 0.3333, 0.6667, 0.4088], ["N", 0.3333, 0.1667, 0.4088], ["N", 0.5, 0.5, 0.4088], ["N", 0.6667, 0.8333, 0.4088], ["N", 0.5, 0.0, 0.4088], ["N", 0.6667, 0.3333, 0.4088], ["N", 0.8333, 0.6667, 0.4088], ["N", 0.8333, 0.1667, 0.4088], ["Ga", 0.0, 0.5, 0.3681], ["Ga", 0.1667, 0.8333, 0.3681], ["Ga", 0.0, 0.0, 0.3681], ["Ga", 0.1667, 0.3333, 0.3681], ["Ga", 0.3333, 0.6667, 0.3681], ["Ga", 0.3333, 0.1667, 0.3681], ["Ga", 0.5, 0.5, 0.3681], ["Ga", 0.6667, 0.8333, 0.3681], ["Ga", 0.5, 0.0, 0.3681], ["Ga", 0.6667, 0.3333, 0.3681], ["Ga", 0.8333, 0.6667, 0.3681], ["Ga", 0.8333, 0.1667, 0.3681], ["N", 0.1667, 0.6667, 0.3547], ["N", 0.3333, 1.0, 0.3547], ["N", 0.1667, 0.1667, 0.3547], ["N", 0.3333, 0.5, 0.3547], ["N", 0.5, 0.8333, 0.3547], ["N", 0.5, 0.3333, 0.3547], ["N", 0.6667, 0.6667, 0.3547], ["N", 0.8333, 1.0, 0.3547], ["N", 0.6667, 0.1667, 0.3547], ["N", 0.8333, 0.5, 0.3547], ["N", 0.0, 0.8333, 0.3547], ["N", 1.0, 0.3333, 0.3547], ["H", 0.3333, 1.0, 0.3335], ["H", 0.1667, 0.1667, 0.3335], ["H", 0.3333, 0.5, 0.3335], ["H", 0.5, 0.8333, 0.3335], ["H", 0.6667, 0.6667, 0.3335], ["H", 0.6667, 0.1667, 0.3335], ["H", 0.8333, 0.5, 0.3335], ["H", 0.0, 0.8333, 0.3335], ["H", 1.0, 0.3333, 0.3335], ["Ga", 0.0048, 0.4954, 0.0002], ["Ga", 0.1757, 0.8405, 0.9995], ["Ga", 0.0029, 0.9978, 0.002], ["Ga", 0.1683, 0.327, 0.0072], ["Ga", 0.332, 0.663, 0.9982], ["Ga", 0.3418, 0.1684, 0.0003], ["Ga", 0.5055, 0.4959, 0.002], ["Ga", 0.6727, 0.8257, 0.9985], ["Ga", 0.5014, 0.9954, 0.0], ["Ga", 0.6649, 0.3265, 0.0012], ["Ga", 0.8414, 0.6591, 0.9988], ["Ga", 0.8292, 0.1567, 0.9969], ["N", 0.1682, 0.6664, 0.013], ["N", 0.3401, 0.0027, 0.0145], ["N", 0.1721, 0.1632, 0.0147], ["N", 0.3348, 0.4979, 0.0127], ["N", 0.5035, 0.8256, 0.0117], ["N", 0.5034, 0.3304, 0.0151], ["N", 0.6748, 0.6635, 0.0134], ["N", 0.8333, 0.9957, 0.0129], ["N", 0.6694, 0.1617, 0.013], ["N", 0.8359, 0.4919, 0.0135], ["N", 0.0025, 0.8299, 0.0131], ["N", 0.9982, 0.3233, 0.0127], ["Ga", 0.167, 0.6672, 0.0536], ["Ga", 0.3342, 0.0003, 0.0544], ["Ga", 0.1677, 0.1646, 0.0554], ["Ga", 0.3352, 0.5021, 0.0546], ["Ga", 0.5009, 0.8324, 0.0532], ["Ga", 0.5004, 0.3324, 0.0549], ["Ga", 0.669, 0.6675, 0.0539], ["Ga", 0.8326, 0.9996, 0.0537], ["Ga", 0.667, 0.1657, 0.0538], ["Ga", 0.8333, 0.4994, 0.054], ["Ga", 0.0001, 0.8319, 0.0539], ["Ga", 0.9973, 0.3316, 0.0544], ["N", 0.0, 0.5, 0.0674], ["N", 0.1667, 0.8333, 0.0674], ["N", 0.0, 0.0, 0.0674], ["N", 0.1667, 0.3333, 0.0674], ["N", 0.3333, 0.6667, 0.0674], ["N", 0.3333, 0.1667, 0.0674], ["N", 0.5, 0.5, 0.0674], ["N", 0.6667, 0.8333, 0.0674], ["N", 0.5, 0.0, 0.0674], ["N", 0.6667, 0.3333, 0.0674], ["N", 0.8333, 0.6667, 0.0674], ["N", 0.8333, 0.1667, 0.0674], ["Ga", 0.0, 0.5, 0.1082], ["Ga", 0.1667, 0.8333, 0.1082], ["Ga", 0.0, 0.0, 0.1082], ["Ga", 0.1667, 0.3333, 0.1082], ["Ga", 0.3333, 0.6667, 0.1082], ["Ga", 0.3333, 0.1667, 0.1082], ["Ga", 0.5, 0.5, 0.1082], ["Ga", 0.6667, 0.8333, 0.1082], ["Ga", 0.5, 0.0, 0.1082], ["Ga", 0.6667, 0.3333, 0.1082], ["Ga", 0.8333, 0.6667, 0.1082], ["Ga", 0.8333, 0.1667, 0.1082], ["N", 0.1667, 0.6667, 0.1215], ["N", 0.3333, 1.0, 0.1215], ["N", 0.1667, 0.1667, 0.1215], ["N", 0.3333, 0.5, 0.1215], ["N", 0.5, 0.8333, 0.1215], ["N", 0.5, 0.3333, 0.1215], ["N", 0.6667, 0.6667, 0.1215], ["N", 0.8333, 1.0, 0.1215], ["N", 0.6667, 0.1667, 0.1215], ["N", 0.8333, 0.5, 0.1215], ["N", 0.0, 0.8333, 0.1215], ["N", 1.0, 0.3333, 0.1215], ["Ga", 0.1667, 0.6667, 0.1623], ["Ga", 0.3333, 1.0, 0.1623], ["Ga", 0.1667, 0.1667, 0.1623], ["Ga", 0.3333, 0.5, 0.1623], ["Ga", 0.5, 0.8333, 0.1623], ["Ga", 0.5, 0.3333, 0.1623], ["Ga", 0.6667, 0.6667, 0.1623], ["Ga", 0.8333, 1.0, 0.1623], ["Ga", 0.6667, 0.1667, 0.1623], ["Ga", 0.8333, 0.5, 0.1623], ["Ga", 0.0, 0.8333, 0.1623], ["Ga", 1.0, 0.3333, 0.1623], ["N", 0.0, 0.5, 0.1756], ["N", 0.1667, 0.8333, 0.1756], ["N", 0.0, 0.0, 0.1756], ["N", 0.1667, 0.3333, 0.1756], ["N", 0.3333, 0.6667, 0.1756], ["N", 0.3333, 0.1667, 0.1756], ["N", 0.5, 0.5, 0.1756], ["N", 0.6667, 0.8333, 0.1756], ["N", 0.5, 0.0, 0.1756], ["N", 0.6667, 0.3333, 0.1756], ["N", 0.8333, 0.6667, 0.1756], ["N", 0.8333, 0.1667, 0.1756], ["Ga", 0.0, 0.5, 0.2164], ["Ga", 0.1667, 0.8333, 0.2164], ["Ga", 0.0, 0.0, 0.2164], ["Ga", 0.1667, 0.3333, 0.2164], ["Ga", 0.3333, 0.6667, 0.2164], ["Ga", 0.3333, 0.1667, 0.2164], ["Ga", 0.5, 0.5, 0.2164], ["Ga", 0.6667, 0.8333, 0.2164], ["Ga", 0.5, 0.0, 0.2164], ["Ga", 0.6667, 0.3333, 0.2164], ["Ga", 0.8333, 0.6667, 0.2164], ["Ga", 0.8333, 0.1667, 0.2164], ["N", 0.1667, 0.6667, 0.2297], ["N", 0.3333, 1.0, 0.2297], ["N", 0.1667, 0.1667, 0.2297], ["N", 0.3333, 0.5, 0.2297], ["N", 0.5, 0.8333, 0.2297], ["N", 0.5, 0.3333, 0.2297], ["N", 0.6667, 0.6667, 0.2297], ["N", 0.8333, 1.0, 0.2297], ["N", 0.6667, 0.1667, 0.2297], ["N", 0.8333, 0.5, 0.2297], ["N", 0.0, 0.8333, 0.2297], ["N", 1.0, 0.3333, 0.2297], ["H", 0.3333, 1.0, 0.251], ["H", 0.1667, 0.1667, 0.251], ["H", 0.3333, 0.5, 0.251], ["H", 0.5, 0.8333, 0.251], ["H", 0.6667, 0.6667, 0.251], ["H", 0.6667, 0.1667, 0.251], ["H", 0.8333, 0.5, 0.251], ["H", 0.0, 0.8333, 0.251], ["H", 1.0, 0.3333, 0.251], ["Ga", 0.328, 0.8291, 0.9434], ["O", 0.0801, 0.2102, 0.8716], ["O", 0.4795, 0.4715, 0.6223], ["Lu", 0.9703, 0.0571, 0.7441], ["O", 0.1164, 0.4966, 0.7243], ["N", 0.1275, 0.6644, 0.9213], ["O", 0.4797, 0.9259, 0.8521], ["Ga", 0.6825, 0.1797, 0.6355], ["Ga", 0.6852, 0.56, 0.7931], ["Lu", 0.2731, 0.9056, 0.8368], ["O", 0.986, 0.4618, 0.79], ["Ga", 0.5225, 0.6899, 0.8314], ["O", 0.832, 0.9586, 0.6688], ["Ga", 0.1907, 0.8449, 0.7578], ["O", 0.0129, 0.6841, 0.7514], ["N", 0.6055, 0.255, 0.856], ["O", 0.1702, 0.9212, 0.7898], ["Ga", 0.9308, 0.1876, 0.8959], ["Ga", 0.5868, 0.2298, 0.8152], ["Ga", 0.7094, 0.3606, 0.6929], ["Ga", 0.3412, 0.509, 0.6406], ["O", 0.2788, 0.0509, 0.8671], ["O", 0.0359, 0.8838, 0.9204], ["O", 0.5464, 0.3412, 0.6733], ["Ga", 0.0871, 0.1775, 0.8334], ["Ga", 0.6436, 0.091, 0.8513], ["N", 0.6307, 0.2473, 0.7261], ["O", 0.4749, 0.7063, 0.7387], ["O", 0.7055, 0.72, 0.7077], ["O", 0.4882, 0.9831, 0.9623], ["N", 0.7011, 0.5803, 0.7536], ["Ga", 0.4301, 0.8544, 0.7381], ["Ga", 0.658, 0.942, 0.7934], ["Ga", 0.8735, 0.2523, 0.7976], ["Ga", 0.5941, 0.3695, 0.7514], ["Ga", 0.7278, 0.1509, 0.7398], ["O", 0.4062, 0.0918, 0.8132], ["N", 0.6143, 0.5167, 0.9142], ["O", 0.9875, 0.5117, 0.6216], ["Ga", 0.3681, 0.6434, 0.7723], ["O", 0.3133, 0.5068, 0.912], ["O", 0.1769, 0.8551, 0.6213], ["N", 0.8544, 0.5476, 0.6981], ["Ga", 0.6872, 0.6377, 0.9449], ["Ga", 0.5634, 0.6013, 0.7315], ["N", 0.8988, 0.2249, 0.7599], ["Ga", 0.9812, 0.6316, 0.7877], ["Ga", 0.0673, 0.4014, 0.7576], ["Ga", 0.281, 0.1155, 0.7896], ["O", 0.7915, 0.3487, 0.9156], ["O", 0.3033, 0.1356, 0.7009], ["O", 0.7859, 0.0483, 0.7141], ["O", 0.3026, 0.6573, 0.96], ["Ga", 0.1575, 0.928, 0.7004], ["Lu", 0.0336, 0.6908, 0.6494], ["Ga", 0.4836, 0.5391, 0.8942], ["Ga", 0.8479, 0.131, 0.6788], ["O", 0.5933, 0.9861, 0.7573], ["Ga", 0.2722, 0.317, 0.7468], ["N", 0.8578, 0.6855, 0.8095], ["N", 0.3245, 0.4413, 0.6765], ["O", 0.3829, 0.3577, 0.8774], ["O", 0.0217, 0.2904, 0.8214], ["N", 0.1964, 0.88, 0.9609], ["O", 0.0778, 0.9248, 0.6658], ["Lu", 0.1153, 0.5151, 0.833], ["Ga", 0.4212, 0.7912, 0.8804], ["Ga", 0.0841, 0.6605, 0.8849], ["O", 0.829, 0.9458, 0.7799], ["N", 0.8518, 0.6304, 0.9584], ["O", 0.9931, 0.4599, 0.9623], ["O", 0.3435, 0.199, 0.9623], ["N", 0.3166, 0.932, 0.7275], ["Ga", 0.0363, 0.5759, 0.7032], ["O", 0.0849, 0.5106, 0.6702], ["Ga", 0.8331, 0.453, 0.947], ["O", 0.135, 0.7542, 0.6895], ["N", 0.9377, 0.5084, 0.8619], ["Lu", 0.6192, 0.1213, 0.9307], ["Ga", 0.4998, 0.3292, 0.6365], ["O", 0.5413, 0.0068, 0.6236], ["Ga", 0.8633, 0.8681, 0.8118], ["O", 0.0173, 0.0176, 0.6195], ["O", 0.1985, 0.1537, 0.9143], ["O", 0.0495, 0.7945, 0.8658], ["Ga", 0.4251, 0.1248, 0.7272], ["Ga", 0.9376, 0.6558, 0.8414], ["Ga", 0.5074, 0.3423, 0.9401], ["O", 0.2846, 0.7454, 0.7649], ["O", 0.8794, 0.0121, 0.9081], ["O", 0.542, 0.8626, 0.678], ["O", 0.0187, 0.2574, 0.6689], ["O", 0.0615, 0.3313, 0.9173], ["O", 0.1051, 0.6929, 0.8181], ["Ga", 0.3887, 0.3319, 0.6924], ["Ga", 0.1796, 0.0421, 0.9447], ["O", 0.4238, 0.2005, 0.7624], ["Ga", 0.1575, 0.5167, 0.9337], ["O", 0.9992, 0.8859, 0.7242], ["O", 0.7024, 0.85, 0.8279], ["O", 0.5132, 0.6917, 0.8715], ["O", 0.7384, 0.221, 0.6721], ["Ga", 0.3324, 0.4208, 0.808], ["N", 0.2565, 0.4468, 0.7731], ["O", 0.6632, 0.3781, 0.7907], ["O", 0.7946, 0.112, 0.9587], ["O", 0.7183, 0.8133, 0.9598], ["O", 0.4904, 0.2024, 0.9142], ["O", 0.3349, 0.1691, 0.6231], ["O", 0.8529, 0.2118, 0.6219], ["O", 0.8632, 0.7161, 0.6262], ["O", 0.6872, 0.8491, 0.6223], ["O", 0.5294, 0.5372, 0.8116], ["O", 0.4542, 0.8901, 0.9127], ["Ga", 0.0333, 0.7454, 0.9414], ["O", 0.0039, 0.9887, 0.8352], ["O", 0.3176, 0.5447, 0.8309], ["O", 0.1708, 0.3811, 0.621], ["Lu", 0.0693, 0.9914, 0.8831], ["O", 0.4911, 0.7672, 0.7982], ["O", 0.2434, 0.7018, 0.8639], ["O", 0.771, 0.1701, 0.8805], ["O", 0.6549, 0.3136, 0.9619], ["Ga", 0.8584, 0.6841, 0.7259], ["Ga", 0.0193, 0.3781, 0.6398], ["Ga", 0.8577, 0.8774, 0.6375], ["N", 0.3724, 0.6777, 0.6255], ["O", 0.2627, 0.239, 0.8176], ["Ga", 0.2202, 0.3184, 0.9006], ["Ga", 0.1722, 0.0127, 0.6351], ["Ga", 0.6873, 0.8613, 0.6941], ["Ga", 0.521, 0.8361, 0.6403], ["Ga", 0.4354, 0.2171, 0.8775], ["O", 0.121, 0.2633, 0.7225], ["O", 0.5304, 0.4951, 0.9649], ["O", 0.0223, 0.0366, 0.9643], ["N", 0.45, 0.404, 0.7292], ["Ga", 0.1531, 0.3965, 0.6933], ["N", 0.6968, 0.124, 0.8125], ["Ga", 0.8567, 0.9909, 0.9456], ["O", 0.1632, 0.1496, 0.7659], ["O", 0.642, 0.3105, 0.6206], ["Ga", 0.7737, 0.36, 0.8777]]}, "structure_after_r2scan": {"lattice_angstrom": [[9.567, 5.524, 0.0], [-9.567, 5.524, 0.0], [0.0, 0.0, 48.005]], "sites_fractional": [["Ga", 0.9993, 0.5061, 0.5833], ["Ga", 0.1691, 0.8365, 0.5838], ["Ga", 0.0014, 0.0062, 0.5817], ["Ga", 0.1662, 0.342, 0.5839], ["Ga", 0.3364, 0.67, 0.5868], ["Ga", 0.333, 0.1698, 0.5833], ["Ga", 0.4975, 0.5033, 0.5841], ["Ga", 0.667, 0.8371, 0.5843], ["Ga", 0.5031, 0.0028, 0.5842], ["Ga", 0.6674, 0.3382, 0.5824], ["Ga", 0.8361, 0.6765, 0.5874], ["Ga", 0.8372, 0.1743, 0.5838], ["N", 0.1703, 0.671, 0.5713], ["N", 0.3371, 0.0048, 0.5713], ["N", 0.1693, 0.1748, 0.5708], ["N", 0.3343, 0.5045, 0.5704], ["N", 0.5015, 0.8374, 0.5709], ["N", 0.4991, 0.3364, 0.5708], ["N", 0.6677, 0.6694, 0.5722], ["N", 0.8334, 0.0057, 0.5708], ["N", 0.6681, 0.1709, 0.5708], ["N", 0.8313, 0.5084, 0.5714], ["N", 0.0013, 0.837, 0.5706], ["N", 0.9998, 0.3391, 0.57], ["Ga", 0.1681, 0.6673, 0.5308], ["Ga", 0.3341, 0.0003, 0.5304], ["Ga", 0.1673, 0.1685, 0.5301], ["Ga", 0.3335, 0.5011, 0.5304], ["Ga", 0.4996, 0.8331, 0.5306], ["Ga", 0.4997, 0.334, 0.5301], ["Ga", 0.6675, 0.6669, 0.531], ["Ga", 0.8327, 0.0007, 0.5302], ["Ga", 0.6668, 0.1666, 0.5302], ["Ga", 0.8334, 0.5021, 0.5306], ["Ga", 0.9996, 0.8326, 0.5304], ["Ga", 0.0001, 0.334, 0.53], ["N", 0.0, 0.5, 0.517], ["N", 0.1667, 0.8333, 0.517], ["N", 0.0, 0.0, 0.517], ["N", 0.1667, 0.3333, 0.517], ["N", 0.3333, 0.6667, 0.517], ["N", 0.3333, 0.1667, 0.517], ["N", 0.5, 0.5, 0.517], ["N", 0.6667, 0.8333, 0.517], ["N", 0.5, 0.0, 0.517], ["N", 0.6667, 0.3333, 0.517], ["N", 0.8333, 0.6667, 0.517], ["N", 0.8333, 0.1667, 0.517], ["Ga", 0.0, 0.5, 0.4763], ["Ga", 0.1667, 0.8333, 0.4763], ["Ga", 0.0, 0.0, 0.4763], ["Ga", 0.1667, 0.3333, 0.4763], ["Ga", 0.3333, 0.6667, 0.4763], ["Ga", 0.3333, 0.1667, 0.4763], ["Ga", 0.5, 0.5, 0.4763], ["Ga", 0.6667, 0.8333, 0.4763], ["Ga", 0.5, 0.0, 0.4763], ["Ga", 0.6667, 0.3333, 0.4763], ["Ga", 0.8333, 0.6667, 0.4763], ["Ga", 0.8333, 0.1667, 0.4763], ["N", 0.1667, 0.6667, 0.4629], ["N", 0.3333, 1.0, 0.4629], ["N", 0.1667, 0.1667, 0.4629], ["N", 0.3333, 0.5, 0.4629], ["N", 0.5, 0.8333, 0.4629], ["N", 0.5, 0.3333, 0.4629], ["N", 0.6667, 0.6667, 0.4629], ["N", 0.8333, 1.0, 0.4629], ["N", 0.6667, 0.1667, 0.4629], ["N", 0.8333, 0.5, 0.4629], ["N", 0.0, 0.8333, 0.4629], ["N", 1.0, 0.3333, 0.4629], ["Ga", 0.1667, 0.6667, 0.4222], ["Ga", 0.3333, 1.0, 0.4222], ["Ga", 0.1667, 0.1667, 0.4222], ["Ga", 0.3333, 0.5, 0.4222], ["Ga", 0.5, 0.8333, 0.4222], ["Ga", 0.5, 0.3333, 0.4222], ["Ga", 0.6667, 0.6667, 0.4222], ["Ga", 0.8333, 1.0, 0.4222], ["Ga", 0.6667, 0.1667, 0.4222], ["Ga", 0.8333, 0.5, 0.4222], ["Ga", 0.0, 0.8333, 0.4222], ["Ga", 1.0, 0.3333, 0.4222], ["N", 0.0, 0.5, 0.4088], ["N", 0.1667, 0.8333, 0.4088], ["N", 0.0, 0.0, 0.4088], ["N", 0.1667, 0.3333, 0.4088], ["N", 0.3333, 0.6667, 0.4088], ["N", 0.3333, 0.1667, 0.4088], ["N", 0.5, 0.5, 0.4088], ["N", 0.6667, 0.8333, 0.4088], ["N", 0.5, 0.0, 0.4088], ["N", 0.6667, 0.3333, 0.4088], ["N", 0.8333, 0.6667, 0.4088], ["N", 0.8333, 0.1667, 0.4088], ["Ga", 0.0, 0.5, 0.3681], ["Ga", 0.1667, 0.8333, 0.3681], ["Ga", 0.0, 0.0, 0.3681], ["Ga", 0.1667, 0.3333, 0.3681], ["Ga", 0.3333, 0.6667, 0.3681], ["Ga", 0.3333, 0.1667, 0.3681], ["Ga", 0.5, 0.5, 0.3681], ["Ga", 0.6667, 0.8333, 0.3681], ["Ga", 0.5, 0.0, 0.3681], ["Ga", 0.6667, 0.3333, 0.3681], ["Ga", 0.8333, 0.6667, 0.3681], ["Ga", 0.8333, 0.1667, 0.3681], ["N", 0.1667, 0.6667, 0.3547], ["N", 0.3333, 1.0, 0.3547], ["N", 0.1667, 0.1667, 0.3547], ["N", 0.3333, 0.5, 0.3547], ["N", 0.5, 0.8333, 0.3547], ["N", 0.5, 0.3333, 0.3547], ["N", 0.6667, 0.6667, 0.3547], ["N", 0.8333, 1.0, 0.3547], ["N", 0.6667, 0.1667, 0.3547], ["N", 0.8333, 0.5, 0.3547], ["N", 0.0, 0.8333, 0.3547], ["N", 1.0, 0.3333, 0.3547], ["H", 0.3333, 1.0, 0.3335], ["H", 0.1667, 0.1667, 0.3335], ["H", 0.3333, 0.5, 0.3335], ["H", 0.5, 0.8333, 0.3335], ["H", 0.6667, 0.6667, 0.3335], ["H", 0.6667, 0.1667, 0.3335], ["H", 0.8333, 0.5, 0.3335], ["H", 0.0, 0.8333, 0.3335], ["H", 1.0, 0.3333, 0.3335], ["Ga", 0.0007, 0.4946, 0.0003], ["Ga", 0.171, 0.8404, 0.9996], ["Ga", 0.9982, 0.9974, 0.0022], ["Ga", 0.1652, 0.3259, 0.0065], ["Ga", 0.3278, 0.6631, 0.998], ["Ga", 0.3377, 0.1674, 0.0001], ["Ga", 0.5014, 0.4953, 0.0021], ["Ga", 0.6686, 0.8247, 0.9986], ["Ga", 0.4978, 0.9949, 0.9996], ["Ga", 0.6602, 0.3251, 0.0012], ["Ga", 0.8356, 0.6575, 0.9988], ["Ga", 0.8251, 0.156, 0.9968], ["N", 0.1641, 0.666, 0.0131], ["N", 0.3369, 0.0022, 0.0144], ["N", 0.1686, 0.1622, 0.0149], ["N", 0.3312, 0.4978, 0.0128], ["N", 0.5, 0.8252, 0.0117], ["N", 0.4993, 0.3297, 0.0152], ["N", 0.6708, 0.6627, 0.0136], ["N", 0.8289, 0.995, 0.0132], ["N", 0.6657, 0.1609, 0.0131], ["N", 0.832, 0.491, 0.0136], ["N", 0.9976, 0.829, 0.0132], ["N", 0.9955, 0.3228, 0.0128], ["Ga", 0.1665, 0.6673, 0.0535], ["Ga", 0.3341, 0.0004, 0.0542], ["Ga", 0.1675, 0.1648, 0.0553], ["Ga", 0.3345, 0.5019, 0.0544], ["Ga", 0.5004, 0.8324, 0.053], ["Ga", 0.4999, 0.3323, 0.0548], ["Ga", 0.6686, 0.6675, 0.0539], ["Ga", 0.8318, 0.9995, 0.0537], ["Ga", 0.6665, 0.1656, 0.0536], ["Ga", 0.8328, 0.4993, 0.0539], ["Ga", 0.9995, 0.8318, 0.0538], ["Ga", 0.9971, 0.3315, 0.0542], ["N", 0.0, 0.5, 0.0674], ["N", 0.1667, 0.8333, 0.0674], ["N", 0.0, 0.0, 0.0674], ["N", 0.1667, 0.3333, 0.0674], ["N", 0.3333, 0.6667, 0.0674], ["N", 0.3333, 0.1667, 0.0674], ["N", 0.5, 0.5, 0.0674], ["N", 0.6667, 0.8333, 0.0674], ["N", 0.5, 0.0, 0.0674], ["N", 0.6667, 0.3333, 0.0674], ["N", 0.8333, 0.6667, 0.0674], ["N", 0.8333, 0.1667, 0.0674], ["Ga", 0.0, 0.5, 0.1082], ["Ga", 0.1667, 0.8333, 0.1082], ["Ga", 0.0, 0.0, 0.1082], ["Ga", 0.1667, 0.3333, 0.1082], ["Ga", 0.3333, 0.6667, 0.1082], ["Ga", 0.3333, 0.1667, 0.1082], ["Ga", 0.5, 0.5, 0.1082], ["Ga", 0.6667, 0.8333, 0.1082], ["Ga", 0.5, 0.0, 0.1082], ["Ga", 0.6667, 0.3333, 0.1082], ["Ga", 0.8333, 0.6667, 0.1082], ["Ga", 0.8333, 0.1667, 0.1082], ["N", 0.1667, 0.6667, 0.1215], ["N", 0.3333, 1.0, 0.1215], ["N", 0.1667, 0.1667, 0.1215], ["N", 0.3333, 0.5, 0.1215], ["N", 0.5, 0.8333, 0.1215], ["N", 0.5, 0.3333, 0.1215], ["N", 0.6667, 0.6667, 0.1215], ["N", 0.8333, 1.0, 0.1215], ["N", 0.6667, 0.1667, 0.1215], ["N", 0.8333, 0.5, 0.1215], ["N", 0.0, 0.8333, 0.1215], ["N", 1.0, 0.3333, 0.1215], ["Ga", 0.1667, 0.6667, 0.1623], ["Ga", 0.3333, 1.0, 0.1623], ["Ga", 0.1667, 0.1667, 0.1623], ["Ga", 0.3333, 0.5, 0.1623], ["Ga", 0.5, 0.8333, 0.1623], ["Ga", 0.5, 0.3333, 0.1623], ["Ga", 0.6667, 0.6667, 0.1623], ["Ga", 0.8333, 1.0, 0.1623], ["Ga", 0.6667, 0.1667, 0.1623], ["Ga", 0.8333, 0.5, 0.1623], ["Ga", 0.0, 0.8333, 0.1623], ["Ga", 1.0, 0.3333, 0.1623], ["N", 0.0, 0.5, 0.1756], ["N", 0.1667, 0.8333, 0.1756], ["N", 0.0, 0.0, 0.1756], ["N", 0.1667, 0.3333, 0.1756], ["N", 0.3333, 0.6667, 0.1756], ["N", 0.3333, 0.1667, 0.1756], ["N", 0.5, 0.5, 0.1756], ["N", 0.6667, 0.8333, 0.1756], ["N", 0.5, 0.0, 0.1756], ["N", 0.6667, 0.3333, 0.1756], ["N", 0.8333, 0.6667, 0.1756], ["N", 0.8333, 0.1667, 0.1756], ["Ga", 0.0, 0.5, 0.2164], ["Ga", 0.1667, 0.8333, 0.2164], ["Ga", 0.0, 0.0, 0.2164], ["Ga", 0.1667, 0.3333, 0.2164], ["Ga", 0.3333, 0.6667, 0.2164], ["Ga", 0.3333, 0.1667, 0.2164], ["Ga", 0.5, 0.5, 0.2164], ["Ga", 0.6667, 0.8333, 0.2164], ["Ga", 0.5, 0.0, 0.2164], ["Ga", 0.6667, 0.3333, 0.2164], ["Ga", 0.8333, 0.6667, 0.2164], ["Ga", 0.8333, 0.1667, 0.2164], ["N", 0.1667, 0.6667, 0.2297], ["N", 0.3333, 1.0, 0.2297], ["N", 0.1667, 0.1667, 0.2297], ["N", 0.3333, 0.5, 0.2297], ["N", 0.5, 0.8333, 0.2297], ["N", 0.5, 0.3333, 0.2297], ["N", 0.6667, 0.6667, 0.2297], ["N", 0.8333, 1.0, 0.2297], ["N", 0.6667, 0.1667, 0.2297], ["N", 0.8333, 0.5, 0.2297], ["N", 0.0, 0.8333, 0.2297], ["N", 1.0, 0.3333, 0.2297], ["H", 0.3333, 1.0, 0.251], ["H", 0.1667, 0.1667, 0.251], ["H", 0.3333, 0.5, 0.251], ["H", 0.5, 0.8333, 0.251], ["H", 0.6667, 0.6667, 0.251], ["H", 0.6667, 0.1667, 0.251], ["H", 0.8333, 0.5, 0.251], ["H", 0.0, 0.8333, 0.251], ["H", 1.0, 0.3333, 0.251], ["Ga", 0.3141, 0.827, 0.9435], ["O", 0.0546, 0.2038, 0.8721], ["O", 0.4683, 0.4668, 0.6225], ["Lu", 0.9314, 0.0354, 0.7467], ["O", 0.0953, 0.4893, 0.7237], ["N", 0.1147, 0.6638, 0.9223], ["O", 0.4506, 0.9178, 0.8521], ["Ga", 0.672, 0.178, 0.6364], ["Ga", 0.6486, 0.5484, 0.7952], ["Lu", 0.243, 0.8955, 0.8373], ["O", 0.9171, 0.4452, 0.7998], ["Ga", 0.4863, 0.6781, 0.832], ["O", 0.8184, 0.9569, 0.6701], ["Ga", 0.1552, 0.8299, 0.7605], ["O", 0.9775, 0.6711, 0.7544], ["N", 0.5787, 0.2462, 0.8566], ["O", 0.1354, 0.911, 0.7919], ["Ga", 0.906, 0.1824, 0.8961], ["Ga", 0.557, 0.2183, 0.8158], ["Ga", 0.6809, 0.3474, 0.695], ["Ga", 0.3297, 0.5064, 0.6405], ["O", 0.253, 0.0444, 0.8675], ["O", 0.0169, 0.8816, 0.922], ["O", 0.5239, 0.3289, 0.6738], ["Ga", 0.0536, 0.1669, 0.834], ["Ga", 0.616, 0.0827, 0.8523], ["N", 0.5964, 0.2348, 0.7282], ["O", 0.4388, 0.6961, 0.7388], ["O", 0.6805, 0.7156, 0.7091], ["O", 0.4779, 0.9802, 0.9622], ["N", 0.6696, 0.5763, 0.7557], ["Ga", 0.3988, 0.8471, 0.7411], ["Ga", 0.6261, 0.9327, 0.7957], ["Ga", 0.8443, 0.2517, 0.7984], ["Ga", 0.5655, 0.3671, 0.7517], ["Ga", 0.6984, 0.1421, 0.7415], ["O", 0.377, 0.0805, 0.8123], ["N", 0.6004, 0.5145, 0.9139], ["O", 0.9814, 0.5119, 0.6208], ["Ga", 0.3339, 0.6277, 0.7728], ["O", 0.2948, 0.498, 0.9146], ["O", 0.1712, 0.8546, 0.6219], ["N", 0.8233, 0.5315, 0.7019], ["Ga", 0.678, 0.6354, 0.9444], ["Ga", 0.5349, 0.5982, 0.7324], ["N", 0.8713, 0.219, 0.7609], ["Ga", 0.9383, 0.6165, 0.7906], ["Ga", 0.0535, 0.3616, 0.7522], ["Ga", 0.2431, 0.1037, 0.7917], ["O", 0.7742, 0.3436, 0.9162], ["O", 0.275, 0.1282, 0.7016], ["O", 0.7613, 0.0419, 0.7153], ["O", 0.2911, 0.6568, 0.9604], ["Ga", 0.1278, 0.9175, 0.7022], ["Lu", 0.0258, 0.6873, 0.6493], ["Ga", 0.4632, 0.5333, 0.8952], ["Ga", 0.8321, 0.1276, 0.6807], ["O", 0.565, 0.9781, 0.7588], ["Ga", 0.2585, 0.2949, 0.7486], ["N", 0.8192, 0.6739, 0.8123], ["N", 0.3065, 0.4373, 0.6762], ["O", 0.3609, 0.3535, 0.8783], ["O", 0.9929, 0.2817, 0.8217], ["N", 0.1856, 0.8807, 0.9612], ["O", 0.0577, 0.9173, 0.6658], ["Lu", 0.076, 0.5045, 0.8345], ["Ga", 0.3941, 0.7849, 0.8805], ["Ga", 0.0583, 0.6558, 0.8864], ["O", 0.794, 0.9305, 0.7815], ["N", 0.8403, 0.6262, 0.9587], ["O", 0.9825, 0.4554, 0.9627], ["O", 0.3332, 0.1989, 0.9625], ["N", 0.2826, 0.9234, 0.7303], ["Ga", 0.0062, 0.5638, 0.704], ["O", 0.062, 0.5089, 0.67], ["Ga", 0.8222, 0.4488, 0.9474], ["O", 0.105, 0.7442, 0.6913], ["N", 0.9087, 0.5045, 0.8648], ["Lu", 0.6044, 0.1161, 0.9295], ["Ga", 0.4886, 0.3251, 0.6369], ["O", 0.536, 0.0057, 0.6233], ["Ga", 0.8268, 0.855, 0.8142], ["O", 0.0105, 0.0167, 0.62], ["O", 0.1808, 0.1503, 0.9146], ["O", 0.0213, 0.7883, 0.8678], ["Ga", 0.3922, 0.1155, 0.7288], ["Ga", 0.9059, 0.6489, 0.8437], ["Ga", 0.4964, 0.3406, 0.9401], ["O", 0.2537, 0.7351, 0.7671], ["O", 0.8621, 0.0082, 0.9084], ["O", 0.5288, 0.8618, 0.677], ["O", 0.0015, 0.2563, 0.6701], ["O", 0.0397, 0.3291, 0.9166], ["O", 0.0721, 0.687, 0.8196], ["Ga", 0.3675, 0.3256, 0.6923], ["Ga", 0.1679, 0.0421, 0.945], ["O", 0.3721, 0.2029, 0.7618], ["Ga", 0.1427, 0.514, 0.9338], ["O", 0.9687, 0.8741, 0.7255], ["O", 0.6667, 0.8416, 0.8297], ["O", 0.4807, 0.6798, 0.8721], ["O", 0.7204, 0.2156, 0.6734], ["Ga", 0.2975, 0.4091, 0.8092], ["N", 0.2335, 0.4307, 0.7728], ["O", 0.6167, 0.3639, 0.7909], ["O", 0.7842, 0.1087, 0.9592], ["O", 0.7113, 0.8112, 0.9601], ["O", 0.4747, 0.1994, 0.9143], ["O", 0.3259, 0.1645, 0.6235], ["O", 0.8424, 0.213, 0.6221], ["O", 0.8575, 0.7149, 0.6263], ["O", 0.6844, 0.849, 0.6227], ["O", 0.4942, 0.5241, 0.8139], ["O", 0.4354, 0.8882, 0.9124], ["Ga", 0.0211, 0.745, 0.9421], ["O", 0.9694, 0.9783, 0.8369], ["O", 0.281, 0.5361, 0.8307], ["O", 0.1588, 0.3789, 0.6211], ["Lu", 0.0439, 0.9855, 0.884], ["O", 0.4624, 0.7536, 0.7979], ["O", 0.215, 0.6954, 0.8648], ["O", 0.7359, 0.1522, 0.8831], ["O", 0.6436, 0.3107, 0.9623], ["Ga", 0.8287, 0.6711, 0.7286], ["Ga", 0.0064, 0.3752, 0.6401], ["Ga", 0.8546, 0.8776, 0.6395], ["N", 0.3665, 0.676, 0.6251], ["O", 0.2311, 0.2277, 0.8193], ["Ga", 0.1972, 0.3124, 0.9009], ["Ga", 0.163, 0.0096, 0.6361], ["Ga", 0.6688, 0.8584, 0.6949], ["Ga", 0.5156, 0.8344, 0.6397], ["Ga", 0.4091, 0.2096, 0.878], ["O", 0.1022, 0.2608, 0.7244], ["O", 0.5234, 0.4942, 0.965], ["O", 0.0139, 0.0407, 0.965], ["N", 0.4307, 0.4018, 0.7281], ["Ga", 0.1387, 0.3974, 0.6935], ["N", 0.6683, 0.1152, 0.8134], ["Ga", 0.8475, 0.9892, 0.9458], ["O", 0.1188, 0.1345, 0.7684], ["O", 0.6335, 0.3097, 0.6212], ["Ga", 0.7434, 0.3552, 0.8789]]}, "definitions": "The barrier for holes is the channel's valence edge less the insulator's, and that for electrons is the insulator's conduction edge less the channel's. By our own rule, the glass's valence edge passes over one filled level for every 20 anions, which in oxides usually puts it 0.2 to 0.7 eV under the highest, and with nitrogen can put it further. Its conduction edge passes over up to as many empty levels that are spread over fewer than ten atoms.", "run_times": ["r²SCAN and HSE06 on the channel's crystal (4 atoms): 11 s on 16 vCPUs (Intel Xeon).", "melt, quench and vibrations of the glass with PET-MAD, 6 runs (123 atoms): 1,770 to 2,508 s each on 4 vCPUs (AMD EPYC).", "r²SCAN relaxation of the glass in the DFT code, 6 runs (123 atoms): 334 to 1,331 s each on 16 vCPUs (Intel Xeon).", "levels of the glass in the DFT code, once with HSE06 and twice with dielectric-dependent PBE0, 6 runs (123 atoms): 601 to 1,377 s each on 16 vCPUs (Intel Xeon).", "melt and quench of the insulator on the channel with PET-MAD, 10 runs (311 atoms): 1,170 to 2,218 s each on 16 vCPUs (AMD EPYC).", "r²SCAN relaxation of the stack in the DFT code, 10 runs (401 atoms): 516 to 1,323 s each on 16 vCPUs (Intel Xeon)."]}